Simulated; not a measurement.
{"formula": "HBO2", "space_group": "P2_1/c", "property": "Seebeck coefficient against doping and temperature", "of": {"carriers": "holes"}, "method": {"name": "Boltzmann equation at a constant relaxation time, on HSE06's bands with spin–orbit coupling, as our own script fitted them to its levels and r²SCAN's", "program": "The DFT code and BoltzTraP2 26.3.1", "known_error": "In our only tests with gaps over 1 eV in r²SCAN, on three oxides and TiCoSb, whose gaps reach 2.2 eV, it fell short of all 14 measured coefficients, typically by a third. Our checks add no k-points between the lines that a note describes, so a value can occasionally be off by several times what they show, above all where many bands cross near an edge, as in a supercell."}, "notes": ["Each mass is that of one parabolic band with as many holes and the same conductivity or Seebeck coefficient.", "The values without an axis are for grains of all orientations side by side. In so low a symmetry the axes are the conductivity's principal ones, which are found anew at each doping and temperature.", "While one sign of carrier conducts, the coefficient depends on how the relaxation time changes with energy, and not on its length. The second set of values has scattering in proportion to the density of states, which in doped crystals missed measurements by more, nearly always falling short, and sometimes had the wrong sign.", "Doping only moves the Fermi level in the static crystal's bands, which is crude at 10²¹ per cm³. Phonon drag and polarons are left out, and whether the crystal can be so doped or so heated isn't calculated.", "The remaining notes are on the crystal's structure and ground state.", "The gap in r²SCAN+rVV10 is typically 20 to 30% too narrow, by our tests."], "caution": "Some of these results are doubtful; see the notes after them.", "structure": {"cell": {"a": 6.716, "b": 8.848, "c": 6.809, "beta": 94.88}, "sites": [["H", "4e", 0.0672, 0.1327, 0.455], ["H", "4e", 0.1248, 0.1322, 0.0036], ["H", "4e", 0.3147, 0.0428, 0.9177], ["B", "4e", 0.1705, 0.6633, 0.9035], ["B", "4e", 0.3293, 0.0434, 0.2335], ["B", "4e", 0.4793, 0.7099, 0.7642], ["O", "4e", 0.0152, 0.7169, 1.0007], ["O", "4e", 0.183, 0.5132, 0.8604], ["O", "4e", 0.219, 0.0449, 0.0225], ["O", "4e", 0.3165, 0.7378, 0.3552], ["O", "4e", 0.3771, 0.1956, 0.2887], ["O", "4e", 0.497, 0.5587, 0.722]], "relaxed_in": "r²SCAN+rVV10", "starting_structure": "a measured one from the Crystallography Open Database"}, "values": {"net_doping_per_cm3": [1e+18, 1e+19, 1e+20, 1e+21], "seebeck_coefficient_microvolt_per_K": {"300 K": [801, 603, 404, 205], "600 K": [854, 656, 458, 259], "900 K": [890, 692, 494, 296]}, "seebeck_coefficient_with_scattering_by_density_of_states_microvolt_per_K": {"300 K": [783, 585, 386, 189], "600 K": [859, 660, 462, 266], "900 K": [909, 710, 512, 316]}, "seebeck_coefficient_by_axis_microvolt_per_K": {"best conducting": {"300 K": [776, 578, 379, 184], "600 K": [null, null, null, null], "900 K": [null, null, null, null]}, "second": {"300 K": [null, null, null, null], "600 K": [842, 644, 446, 248], "900 K": [889, 690, 492, 295]}, "third": {"300 K": [809, 610, 411, 205], "600 K": [844, 646, 447, 248], "900 K": [884, 686, 487, 289]}}, "conductivity_over_relaxation_time_1e18_per_ohm_m_s": {"300 K": [0.0019, 0.019, 0.19, 1.7], "600 K": [0.0012, 0.012, 0.12, 1.1], "900 K": [0.00088, 0.0088, 0.088, 0.85]}, "conductivity_over_relaxation_time_by_axis_1e18_per_ohm_m_s": {"best conducting": {"300 K": [0.0021, 0.021, 0.21, 1.9], "600 K": [null, null, null, null], "900 K": [null, null, null, null]}, "second": {"300 K": [null, null, null, null], "600 K": [0.0011, 0.011, 0.11, 1.1], "900 K": [0.00082, 0.0082, 0.081, 0.79]}, "third": {"300 K": [0.0018, 0.018, 0.18, 1.7], "600 K": [0.001, 0.01, 0.1, 0.96], "900 K": [0.00077, 0.0077, 0.077, 0.73]}}, "fermi_level_below_the_valence_band_top_eV": {"300 K": [-0.2, -0.14, -0.08, -0.01], "600 K": [-0.44, -0.32, -0.2, -0.08], "900 K": [-0.69, -0.51, -0.33, -0.15]}, "conductivity_mass_in_electron_masses": {"300 K": [15, 15, 15, 16], "600 K": [24, 24, 25, 26], "900 K": [32, 32, 32, 33]}, "seebeck_mass_in_electron_masses": {"300 K": [11, 11, 11, 10], "600 K": [8.2, 8.2, 8.2, 7.9], "900 K": [7.2, 7.2, 7.2, 7.1]}, "highest_power_factor_over_relaxation_time_1e10_W_per_m_K2_s": {"300 K": 7.3, "600 K": 7.3, "900 K": 7.4}, "doping_at_that_power_factor_per_cm3": {"300 K": 1e+21, "600 K": 1e+21, "900 K": 1e+21}, "seebeck_coefficient_at_that_power_factor_microvolt_per_K": {"300 K": 205, "600 K": 259, "900 K": 296}, "gap_of_these_bands_eV": 8.53}, "ground_state": {"method": "r²SCAN+rVV10", "program": "dft", "energy_above_hull_meV_per_atom": 0, "magnetic_order": "none"}, "notes_on_the_results": {"notes": ["The holes are so heavy that they may hop rather than move in bands, which the calculation assumes.", "The bands are r²SCAN's, corrected by a fit to HSE06's own levels at 36 k-points. Near the edges the fit misses a point that is left out of it by about 5 meV, on average.", "The bands have a gap of 8.53 eV, against a gap of 7.28 eV in r²SCAN with spin–orbit coupling.", "Within 0.3 eV of their top, the valence bands have maxima at the zone-boundary point k = (0.5, 0.5, 0) (one valley, shared by 2 bands), at a point near k = (0.12, 0, −0.12) (2 valleys, 0.03 eV lower), at the zone-boundary point k = (0.5, 0.5, −0.5) (one valley, 0.10 eV lower), at the zone-boundary point k = (0.5, 0, 0) (one valley, 0.11 eV lower) and further off at other points. Here k is in the reciprocal axes of the conventional cell. Valleys with a barrier of under 15 meV between them count as one. Where two bands cross, the interpolation can make the crossing look like a valley.", "The sums count the calculated bands' states within 1.2 eV of the band edges, with BoltzTraP2's limit on the Fermi function's argument (fd._FD_XMAX) set to 60. For the second set, our script finds the mean squared velocity at each energy in bins of 0.005 meV, on up to eight randomly shifted k-meshes.", "BoltzTraP2 interpolated the bands from 375 k-points that symmetry leaves distinct, and misses further points near the edges by about 1 meV. The crystal's lattice planes lie up to 8.8 Å apart, so each k-point near a band edge was put on a line of 12 across the zone, at right angles to those planes. As a check, the sums were repeated with lines of half as many, and with a Fourier series that is smoother from one line to the next, each time with other random shifts. That changes the given tables of Seebeck coefficients and conductivities by 3% or less, with a coefficient's size taken as at least 86 μV/K and at most 500. Any that it changes by over 5%, or doesn't give, is null, as is an axis's coefficient wherever its conductivity is. So is any mass or power factor that rests on one, or itself changes by over 10%, or whose best doping isn't settled.", "The highest power factor is sought among the dopings of 10¹⁷ to 10²¹ per cm³ that give the coefficient the carriers' own sign, and leave the Fermi level within 0.5 eV of the gap. At 300, 600 and 900 K it is still rising at one of those limits.", "The remaining notes are on the crystal's structure and ground state.", "Its volume ends 5% smaller than in the measured structure from which it began. The calculation leaves out thermal and zero-point expansion."]}, "run_times": {"this_property": ["r²SCAN single point (48 atoms, 24 k-points): 20 s on 4 vCPUs (AMD EPYC).", "r²SCAN single point (48 atoms, 96 k-points): 14 s on 16 vCPUs (AMD EPYC).", "r²SCAN single point with band energies, 2 runs (48 atoms, 24 k-points): 9 s (bands at 22 k-points) and 16 s (bands at 69 k-points) on 16 vCPUs (AMD EPYC).", "r²SCAN+SOC single point with band energies, 5 runs (48 atoms, 24 k-points): from 22 s (bands at 4 k-points) to 82 s (bands at 80 k-points) on 16 vCPUs (Intel Xeon), summing to 4.2 min.", "Gaussian-process model of a hybrid's correction to the bands, 3 runs: 2 s each on 4 vCPUs (AMD EPYC), summing to 6 s.", "HSE06+SOC single point with band energies, 3 runs (48 atoms, 8 k-points, light settings): from 78 s (bands at 12 k-points) to 5.2 min (bands at 9 k-points) on 32 vCPUs, summing to 9.7 min.", "r²SCAN+SOC single point with band energies, 4 runs (48 atoms, 24 k-points): from 79 s (bands at 65 k-points) to 4.6 min (bands at 66 k-points) on 16 vCPUs (Intel Xeon), summing to 11 min.", "BoltzTraP2, band interpolation and Boltzmann transport, 3 runs (48 atoms, 27 bands): from 24 s to 35 s (both of those: 375 irreducible k-points) on 4 vCPUs (AMD EPYC), summing to 88 s.", "BoltzTraP2, band interpolation and search for valleys (48 atoms, 27 bands, 120 irreducible k-points): 4 s on 4 vCPUs (AMD EPYC).", "Together these used 9.4 vCPU-hours."]}}